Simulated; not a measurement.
{"material": "AlN with Ga on 4.17% of the cation sites and Gd on 4.17% of the cation sites, stress-free", "series": ["AlN with 2 X on cation sites and 2 Gd on cation sites, in a cell of 48 formula units, stress-free: the element X changes", "AlN with 2 Ga on cation sites and 2 X on cation sites, in a cell of 48 formula units, stress-free: the element X changes", "AlN with n Ga on cation sites and n Gd on cation sites, in a cell of 48 formula units, stress-free: the number n changes"], "method": "Plane-wave PAW DFT in our DFT code, with static nuclei, in a neutral periodic cell of 48 formula units, Al44Ga2Gd2N48. Structures were searched with the learned potential PET-MAD, which also proposed the steps, and relaxed on r²SCAN+rVV10's forces at the k-point (¼, ¼, ¼). Values in r²SCAN, PBEsol and LDA are each relaxed again in that functional, on its own lattice, and HSE06's are single points on the r²SCAN+rVV10 structures. Energies, gaps and charges are taken on four k-points that include Γ, after a search for lower electronic states, which also tries spin in the main method, and in the others if the gap is narrow. A gap is between the last filled and the first empty level there, a defect's included. The smooth cutoff is centred at 570 eV, or 510 eV in HSE06. The cell's size and c/a are free, and it keeps its hexagonal shape. The cations are in one fixed quasi-random arrangement. The 4f shell of Gd is held in the core. Coordinations are Hoppe's effective ones, with their weighted bond lengths. The dopants' and vacancies' sites aren't searched again in the reversed state, so it can differ in energy. Uniform reversal is a climbing elastic band on which the columns of atoms along c are held in step. The atoms are otherwise free. A barrier is its top over the starting state. That top wasn't tested for a second unstable direction, so a lower way may lie beside it. The polarisation is half the charge that a reversal moves along c, by Berry phases. Those phases, and the images' and the reversed state's energies, are at (¼, ¼, ¼). The steepest slope is the field along c at which the band's own path would run downhill throughout. Nothing is relaxed in a field, so it only estimates the intrinsic coercive field. Real films switch by nuclei and moving walls, at lower fields. The free path holds no atoms, and its barrier depends on the cell's size. It was searched with PET-MAD, on which its way between the saddles rests. The other methods have only the saddle that is highest in the main one.", "known_errors": ["The checks against measurements give mean differences, for r²SCAN+rVV10 unless another method is named. Our marks were set beforehand. A value's is in brackets, and changes between compositions or stresses have to be within 50% of their size, with 80% going the right way.", "The polarisation, against the remanent one of AlScN, AlBN, AlYN, AlGdN, GaScN and ZnMgO films: 7% off on 15 values (mark 10%); the changes are 37% off; 6 of 6 go the right way. This met our marks.", "The steepest slope of a uniform reversal's energy against its polarisation, in stress-free cells, against alloy films' coercive fields: 4.0 times as large on 9 values (mark 50%). This missed our marks. In clamped AlScN it's 6 times. Films switch by nuclei and moving walls.", "That slope's relative changes, against those of coercive fields: the changes are 39% off; 12 of 14 go the right way. This met our marks.", "Barriers have no measured values. Other dopants weren't checked, nor the effects of vacancies.", "VASP's r²SCAN+rVV10 differs by 1% on 6 barriers (of 228 meV per formula unit on average).", "In undoped crystals, on 24 barriers (of 409 meV per formula unit on average), the differences from the RPA are 3% for r²SCAN+rVV10, 4% for r²SCAN, 8% for PBEsol, 4% for LDA and 2% for HSE06.", "The free path is searched twice, the second time harder, and the lower sound one is kept. ", "Our DFT code warns that the Berry phases' mesh is coarse, but 2×2×4 k-points changed 7 polarisations by 0.2% at most.", "Another quasi-random arrangement of the dopants changed 12 uniform barriers by 4% on average, and 19 meV per formula unit at most."], "starting_state": {"r²SCAN+rVV10": {"a_A": 3.138, "c_A": 5.019, "c_over_a": 1.599, "mean_u": 0.3821, "least_and_most_buckling_of_a_column_A": [0.4, 0.64], "volume_per_cation_site_A3": 21.4, "by_element": {"Al": {"coordination": 4.0, "bond_A": 1.895, "bader_charge_e": 2.5}, "Ga": {"coordination": 4.0, "bond_A": 1.95, "bader_charge_e": 1.64}, "Gd": {"coordination": 4.0, "bond_A": 2.203, "bader_charge_e": 1.87}, "N": {"coordination": 3.9, "bond_A": 1.9, "bader_charge_e": -2.44}}}, "gap_eV": {"r²SCAN+rVV10": 4.37, "HSE06": 5.15}}, "uniform_reversal": {"by the layered hexagonal structure": {"motion": "Each buckled layer flattens, and buckles the other way.", "barrier_meV_per_formula_unit": {"r²SCAN+rVV10": 246.9, "r²SCAN": 256.2, "PBEsol": 209.4, "LDA": 209.8, "HSE06": 244.0}, "polarisation_uC_per_cm2": {"r²SCAN+rVV10": 131.5, "r²SCAN": 131.3, "PBEsol": 130.5, "LDA": 132.6}, "steepest_slope_as_a_field_there_and_back_MV_per_cm": {"r²SCAN+rVV10": [32.2, 32.3], "r²SCAN": [32.8, 33.0], "PBEsol": [27.9, 28.5], "LDA": [28.4, 28.6]}, "reversed_state's_energy_meV_per_formula_unit": {"r²SCAN+rVV10": 0.9, "r²SCAN": 0.9, "PBEsol": 0.9, "LDA": 0.9}, "r²SCAN+rVV10": {"anions'_mean_travel_against_the_cations_A": 1.183, "effective_charge_of_an_anion_over_that_travel_e": -2.97, "images": {"charge_switched_uC_per_cm2": [0.0, 8.0, 20.5, 39.9, 68.7, 116.0, 153.7, 180.3, 208.2, 228.3, 244.1, 255.1, 263.1], "energy_meV_per_formula_unit": [0.0, 17.8, 70.0, 146.7, 218.2, 246.7, 247.1, 237.2, 192.0, 129.7, 64.2, 18.5, 0.9], "largest_force_left_eV_per_A": 0.07}}, "top": {"r²SCAN+rVV10": {"a_A": 3.313, "c_A": 4.262, "c_over_a": 1.286, "mean_u": 0.5184, "least_and_most_buckling_of_a_column_A": [-0.09, -0.05], "volume_per_cation_site_A3": 20.26, "by_element": {"Al": {"coordination": 4.4, "bond_A": 1.941, "bader_charge_e": 2.52}, "Ga": {"coordination": 4.5, "bond_A": 2.005, "bader_charge_e": 1.71}, "Gd": {"coordination": 4.9, "bond_A": 2.213, "bader_charge_e": 1.85}, "N": {"coordination": 4.3, "bond_A": 1.947, "bader_charge_e": -2.46}}}, "gap_eV": {"r²SCAN+rVV10": 3.45, "HSE06": 4.17}}}}, "lowest_free_path_found": {"search": "PET-MAD relaxed 10 paths, towards 1 reversed state. The one that was kept, by its r²SCAN+rVV10 top, began as the route by the layered hexagonal structure, taken by single columns. It has 22 high summits in PET-MAD, of which r²SCAN+rVV10 refined 1.", "barrier_meV_per_formula_unit": {"r²SCAN+rVV10": 87.2, "r²SCAN": 83.6, "PBEsol": 84.9, "LDA": 88.4, "HSE06": 83.3}, "r²SCAN+rVV10": {"barrier_eV_per_cell": 4.19, "barrier_over_the_lowest_uniform_one": 0.35, "columns_at_the_top": {"under a fifth of the way": 16, "on their way": 1, "over four fifths of the way": 7}}, "top": {"r²SCAN+rVV10": {"a_A": 3.153, "c_A": 5.064, "c_over_a": 1.606, "mean_u": 0.4562, "least_and_most_buckling_of_a_column_A": [-0.66, 0.64], "volume_per_cation_site_A3": 21.8, "by_element": {"Al": {"coordination": 3.9, "bond_A": 1.89, "bader_charge_e": 2.5}, "Ga": {"coordination": 4.0, "bond_A": 1.955, "bader_charge_e": 1.65}, "Gd": {"coordination": 4.1, "bond_A": 2.222, "bader_charge_e": 1.89}, "N": {"coordination": 3.8, "bond_A": 1.895, "bader_charge_e": -2.44}}}, "gap_eV": {"r²SCAN+rVV10": 3.86, "HSE06": 4.6}}}, "changes": {"from": "AlN, stress-free", "the barrier to uniform reversal by the layered hexagonal structure, in meV per formula unit": {"r²SCAN+rVV10": 20.7, "r²SCAN": 21.4, "PBEsol": 14.9, "LDA": 15.7, "HSE06": 20.4, "methods_agree_on_the_sign": "yes"}, "the barrier on the lowest free path found, in meV per formula unit": {"r²SCAN+rVV10": -7.8, "r²SCAN": -7.8, "PBEsol": -7.6, "LDA": -7.6, "HSE06": -8.7, "methods_agree_on_the_sign": "yes"}, "the polarisation that reverses by the layered hexagonal structure, in μC/cm²": {"r²SCAN+rVV10": -3.5, "r²SCAN": -3.4, "PBEsol": -3.3, "LDA": -3.4, "methods_agree_on_the_sign": "yes"}}, "r²SCAN+rVV10_structure_at_the_top_by_the_layered_hexagonal_structure": {"cell_A": [[9.939, 0.0, 0.0], [0.0, 11.477, 0.0], [0.0, 0.0, 8.525]], "fractional_positions": {"Al": "0.9997 0.0010 0.9656; 0.1652 0.2485 0.9654; 0.0010 0.1661 0.2142; 0.1615 0.4148 0.2066; 0.9981 0.0015 0.4661; 0.1617 0.2467 0.4663; 0.0001 0.1657 0.7174; 0.1604 0.4138 0.7250; 0.9975 0.5006 0.9660; 0.1628 0.7534 0.9649; 0.0042 0.6675 0.2151; 0.1647 0.9182 0.2135; 0.9957 0.4990 0.4661; 0.1633 0.7559 0.4671; 0.0022 0.6656 0.7171; 0.1648 0.9188 0.7184; 0.3307 0.0017 0.9664; 0.5012 0.2443 0.9666; 0.3306 0.1675 0.2125; 0.5041 0.4061 0.2086; 0.5046 0.2409 0.4642; 0.3312 0.1663 0.7189; 0.3336 0.4999 0.9667; 0.4976 0.7564 0.9561; 0.3281 0.6745 0.2052; 0.4963 0.9240 0.2125; 0.4962 0.7604 0.4763; 0.3301 0.6744 0.7265; 0.4999 0.9230 0.7198; 0.6687 0.0000 0.9662; 0.8343 0.2477 0.9649; 0.6697 0.1644 0.2152; 0.8367 0.4094 0.2137; 0.6699 0.9997 0.4657; 0.8350 0.2481 0.4667; 0.6696 0.1643 0.7162; 0.8370 0.4133 0.7177; 0.6690 0.4940 0.9579; 0.8378 0.7524 0.9557; 0.8380 0.9201 0.2150; 0.6734 0.4919 0.4732; 0.8395 0.7527 0.4766; 0.6665 0.6671 0.7165; 0.8346 0.9192 0.7170", "Ga": "0.3311 0.0016 0.4650; 0.5024 0.4098 0.7208", "Gd": "0.3350 0.5012 0.4676; 0.6658 0.6667 0.2181", "N": "0.0009 0.0029 0.2236; 0.1655 0.2499 0.2224; 0.9991 0.1643 0.4763; 0.1458 0.4061 0.4778; 0.9999 0.0011 0.7270; 0.1654 0.2485 0.7279; 0.9997 0.1661 0.9740; 0.1625 0.4149 0.9736; 0.9977 0.5009 0.2217; 0.1646 0.7521 0.2220; 0.0034 0.6645 0.4780; 0.1608 0.9191 0.4750; 0.9984 0.5006 0.7289; 0.1625 0.7539 0.7290; 0.9995 0.6665 0.9730; 0.1646 0.9184 0.9756; 0.3296 0.0034 0.2179; 0.4996 0.2417 0.2218; 0.3315 0.1709 0.4762; 0.5212 0.4004 0.4724; 0.3305 0.0010 0.7313; 0.5013 0.2405 0.7280; 0.3315 0.1678 0.9740; 0.5023 0.4116 0.9760; 0.3338 0.5018 0.2038; 0.4786 0.7651 0.2264; 0.3306 0.6904 0.4831; 0.5037 0.9237 0.4789; 0.3294 0.5016 0.7430; 0.4990 0.7560 0.7256; 0.3320 0.6719 0.9687; 0.5001 0.9215 0.9721; 0.6684 0.9981 0.2230; 0.8363 0.2460 0.2254; 0.6709 0.1630 0.4736; 0.8370 0.4133 0.4778; 0.6689 0.0003 0.7276; 0.8340 0.2478 0.7248; 0.6696 0.1653 0.9764; 0.8353 0.4130 0.9725; 0.6697 0.4770 0.2251; 0.8551 0.7611 0.2310; 0.6648 0.6658 0.4922; 0.8343 0.9186 0.4781; 0.6717 0.4973 0.7254; 0.8373 0.7521 0.7206; 0.6672 0.6671 0.9545; 0.8345 0.9168 0.9728"}}, "run_times": ["one route's r²SCAN+rVV10 relaxations and elastic bands in our DFT code, with starts and steps from PET-MAD (96 atoms): 809 s on 8 vCPUs (AMD EPYC 9755).", "a search for paths with PET-MAD, and its r²SCAN+rVV10 saddles in our DFT code, 2 runs (96 atoms): 2,529 to 6,893 s each on 16 vCPUs (AMD EPYC 9755).", "r²SCAN+rVV10 single points in our DFT code, with a search for lower electronic states and Bader charges (96 atoms): 545 s on 8 vCPUs (AMD EPYC 9755).", "the phases, bands and saddle relaxed again in r²SCAN, in our DFT code, with steps from PET-MAD (96 atoms): 435 s on 8 vCPUs (AMD EPYC 9755).", "r²SCAN single points in our DFT code, with a search for lower electronic states (96 atoms): 286 s on 8 vCPUs (AMD EPYC 9755).", "the phases, bands and saddle relaxed again in PBEsol, in our DFT code, with steps from PET-MAD (96 atoms): 968 s on 8 vCPUs (AMD EPYC 9755).", "PBEsol single points in our DFT code, with a search for lower electronic states (96 atoms): 203 s on 8 vCPUs (AMD EPYC 9755).", "the phases, bands and saddle relaxed again in LDA, in our DFT code, with steps from PET-MAD (96 atoms): 519 s on 8 vCPUs (AMD EPYC 9755).", "LDA single points in our DFT code, with a search for lower electronic states (96 atoms): 169 s on 8 vCPUs (AMD EPYC 9755).", "HSE06 single points in our DFT code, with a search for lower electronic states (96 atoms): 32 s on one H100.", "r²SCAN+rVV10 single points in our DFT code, with a search for lower electronic states and Berry phases (96 atoms): 309 s on 8 vCPUs (AMD EPYC 9755).", "r²SCAN single points in our DFT code, with a search for lower electronic states and Berry phases (96 atoms): 352 s on 8 vCPUs (AMD EPYC 9755).", "PBEsol single points in our DFT code, with a search for lower electronic states and Berry phases (96 atoms): 324 s on 8 vCPUs (AMD EPYC 9755).", "LDA single points in our DFT code, with a search for lower electronic states and Berry phases (96 atoms): 242 s on 8 vCPUs (AMD EPYC 9755)."]}